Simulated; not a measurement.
{"formula": "W2MoTe2Se2S2", "space_group": "P3m1", "property": "relaxed structure and formation energy", "method": {"name": "r²SCAN+rVV10", "program": "our DFT code", "known_error": "On layered crystals in our tests, it missed measured formation enthalpies by 0.08 eV per atom and volumes by 1.9% on average. Its competing phases and elements may have used any of our builds. Put on one zero, their energies agreed within 0.13 meV per atom in nine of ten, but about one magnetic run in fifty ended in another state."}, "notes": ["A learned potential took the relaxation's first steps, and DFT finished it. No distortion of lower symmetry was looked for, except any that an order of spins or orbitals brings, so the crystal may be unstable against one.", "The values with spin–orbit coupling rest on a further run, with no atom moved. All the others leave it out. In our tests on six compounds, our DFT code and VASP differed by 0.01 eV per atom on average in the coupling's effect on the formation energy. The states at the Fermi level that it has with the coupling are averaged over about 0.1 eV.", "The hull is built from a list of measured and predicted phases of these elements, in the same method. Most of those were relaxed by a learned potential and then loosely by DFT, which in a few left the potential's cell as it was.", "In our tests the cohesive energies of 22 transition metals missed by 0.4 eV per atom on average, and a compound carries its elements' errors in proportion.", "A label such as W1 counts that element's sites, in the structure's order."], "caution": "Some of these results are doubtful; see the notes after them.", "values": {"formation_energy_eV_per_atom": -0.515, "energy_above_hull_meV_per_atom": 97, "cohesive_energy_eV_per_atom": 4.89, "band_gap_eV": 0.06, "gap_is_direct": false, "least_direct_gap_eV": 0.14, "density_g_per_cm3": 7.93, "volume_Å3_per_atom": 21.9, "magnetic_order": "none", "formation_energy_with_spin_orbit_eV_per_atom": -0.496, "band_gap_with_spin_orbit_eV": 0.0, "states_at_fermi_level_with_spin_orbit_per_eV_per_atom": 0.04, "dimensions_of_bonding": 2, "is_polar": true, "nearest_neighbours_Å": {"W–S": 2.44, "Mo–Se": 2.53, "W–Te": 2.69}, "neighbours": {"W1": "6 Te at 2.69 Å and 6 W at 3.33 Å [WTe₆ trigonal prism]", "W2": "6 S at 2.44 Å and 6 W at 3.33 Å [WS₆ trigonal prism]", "Mo": "6 Se at 2.53 Å and 6 Mo at 3.33 Å [MoSe₆ trigonal prism]", "Te1 and Te2": "3 W at 2.69 Å", "Se1 and Se2": "3 Mo at 2.53 Å", "S1 and S2": "3 W at 2.44 Å"}, "lowest_mixture_of_other_formulas": [{"formula": "MoTe2", "space_group": "P6_3/mmc", "share_of_atoms": 0.333, "formation_energy_eV_per_atom": -0.306, "structure_is_from": "the Materials Project"}, {"formula": "WS2", "space_group": "P6_3/mmc", "share_of_atoms": 0.333, "formation_energy_eV_per_atom": -0.916, "structure_is_from": "the Materials Project"}, {"formula": "WSe2", "space_group": "P6_3/mmc", "share_of_atoms": 0.333, "formation_energy_eV_per_atom": -0.614, "structure_is_from": "the Materials Project"}], "energy_above_that_mixture_meV_per_atom": 97}, "structure": {"cell": {"a": 3.325, "c": 20.579}, "sites": [["W", "1a", 0, 0, 0], ["W", "1a", 0, 0, 0.3564], ["Mo", "1b", "1/3", "2/3", 0.664], ["Te", "1b", "1/3", "2/3", 0.0917], ["Te", "1b", "1/3", "2/3", 0.9082], ["Se", "1a", 0, 0, 0.5838], ["Se", "1a", 0, 0, 0.7443], ["S", "1b", "1/3", "2/3", 0.2829], ["S", "1b", "1/3", "2/3", 0.43]], "relaxed_in": "r²SCAN+rVV10", "before_relaxation": {"source": "a calculated one from the Alexandria database", "space_group": "P3m1", "cell": {"a": 3.347, "c": 22.506}, "sites": [["W", "1a", 0, 0, 0], ["W", "1a", 0, 0, 0.3534], ["Mo", "1b", "1/3", "2/3", 0.6676], ["Te", "1b", "1/3", "2/3", 0.0847], ["Te", "1b", "1/3", "2/3", 0.9152], ["Se", "1a", 0, 0, 0.5936], ["Se", "1a", 0, 0, 0.7416], ["S", "1b", "1/3", "2/3", 0.2858], ["S", "1b", "1/3", "2/3", 0.4209]]}}, "notes_on_the_results": {"notes": ["With a gap as narrow as this crystal's, r²SCAN+rVV10 can put the wrong valley lowest, as it does in Ge.", "Through its 6 Te, W1 shares edges with 6 W. Through its 6 S, W2 shares edges with 6 W. Through its 6 Se, Mo shares edges with 6 Mo.", "The strongest bonds, judged by their lengths, form layers, and the shortest contact between those is Se–S at 3.70 Å.", "The formation energy is relative to bcc W, bcc Mo, trigonal Te, trigonal Se and orthorhombic S₈.", "Another structure of this formula, one from the Materials Project in space group P3m1 too but with its atoms arranged differently, lies 10 meV per atom below the crystal. That structure has a formation energy of −0.525 eV per atom and 21.1 Å³ per atom, and is listed with 9 atoms in its primitive cell. On its own mesh of k-points, that structure's gap is zero in r²SCAN+rVV10.", "No lower state came from starting with parallel spins.", "The band gap is indirect, from L to K. The least direct gap lies at H.", "With spin–orbit coupling it has no gap, as the valence and conduction bands overlap by at least 0.02 eV.", "In r²SCAN+rVV10, a gap as narrow as this crystal's is often half the real one, or less."]}, "run_times": {"relaxation_and_ground_state": ["The learned potential PET-MAD, first guess at the structure, which DFT may not use (9 atoms): 13 s on 4 vCPUs (AMD EPYC).", "Our DFT code, r²SCAN+rVV10 single point, 6 runs (9 atoms): from 13 s (225 k-points, light settings) to 22 s (225 k-points, spin-polarised, light settings) on 4 vCPUs (AMD EPYC), summing to 1.9 min.", "Our DFT code, r²SCAN+rVV10 relaxation, 3 runs (9 atoms): from 12 s (242 k-points, 5 steps) to 16 s (450 k-points, 4 steps) on 16 vCPUs (AMD EPYC), summing to 42 s.", "Our DFT code, r²SCAN+rVV10 single point with band energies (9 atoms, 288 k-points, bands at 174 k-points): 19 s on 16 vCPUs (AMD EPYC).", "Our DFT code, r²SCAN+rVV10 single point with band energies, 2 runs (9 atoms, 288 k-points): 24 s (bands at 31 k-points) and 27 s (bands at 21 k-points) on 4 vCPUs (AMD EPYC).", "Our DFT code, r²SCAN+rVV10+SOC single point with band energies (9 atoms, 200 k-points, bands at 11 k-points): 18 s on 16 vCPUs (AMD EPYC).", "Our DFT code, r²SCAN+rVV10+SOC single point with density of states (9 atoms, 144 k-points, 1,152-point k-mesh for the density of states): 1.9 min on 16 vCPUs (AMD EPYC).", "Together these used 62 vCPU-minutes."]}}